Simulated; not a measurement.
{"formula": "LiThNS", "space_group": "P4/nmm", "property": "Bader charges", "method": {"name": "r²SCAN, with Bader's analysis of the density", "program": "our DFT code", "known_error": "In our tests on over 100 crystals, our DFT code's and VASP's mean charges of an element differed by 0.01 e in the median, and by about 0.3 e at most, in perchlorates, where our DFT code's match a calculation with all the electrons."}, "notes": ["A Bader charge is not an oxidation state: in a salt it's usually smaller, and in an alloy it also counts how the atoms share the space.", "Our own script averages the atoms' charges, and gives any maximum of the density on a bond between two like atoms of a non-metal or metalloid to those atoms.", "The values leave out spin–orbit coupling.", "The remaining notes are on the crystal's structure and ground state.", "The gap in r²SCAN is typically 20 to 30% too narrow, by our tests."], "values": {"mean_charges_e": {"Li": 0.87, "Th": 2.43, "N": -1.71, "S": -1.59}, "mean_basin_volumes_Å3": {"Li": 3.4, "Th": 20.5, "N": 13.3, "S": 33.3}}, "structure": {"origin_choice": 2, "cell": {"a": 4.009, "c": 8.775}, "sites": [["Li", "2a", 0.75, 0.25, 0], ["Th", "2c", 0.25, 0.25, 0.3657], ["N", "2b", 0.75, 0.25, 0.5], ["S", "2c", 0.25, 0.25, 0.8393]], "relaxed_in": "r²SCAN", "starting_structure": "a calculated one from the Alexandria database"}, "ground_state": {"method": "r²SCAN", "program": "our DFT code", "energy_above_hull_meV_per_atom": 34, "magnetic_order": "none"}, "run_times": {"this_property": ["Our DFT code, r²SCAN single point with Bader charges (8 atoms, 294 k-points): 17 s on 4 vCPUs (Intel Xeon)."]}}